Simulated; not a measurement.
{"formula": "Ba2Ca", "space_group": "R-3m", "property": "optical response and colour of a metal", "method": {"name": "r²SCAN", "program": "dft", "known_error": "In our tests on 21 metals, its reflectance near 633 nm missed the measured one by 4 percentage points in the median, but by 19 to 28 in copper, TiN and AuAl₂, and in an earlier test by 38 in VN."}, "notes": ["The spectrum is that of independent particles, without local fields or spin–orbit coupling. The free electrons' damping isn't calculated, but taken as 0.1 eV. The transitions between bands are smeared by 0.1 eV, and their lifetimes, which would smooth peaks and dips, are left out.", "A reflectance is a flat surface's at normal incidence, and the colour is that of its mirror reflection in daylight. They and ε are means over polarisations. The film is free-standing and has that mean ε, and the sunlight is AM1.5G. The sphere is far smaller than the wavelength, and a value for a range is a mean over photon energy. The dip is the lowest clear local minimum from 390 to 750 nm, and its place is only rough.", "These are the figures of the magnetic order that is given, and can change much with that order. The plasma energy and colour can be far off if the moments are false.", "The lowest plasmon is taken as the first energy at which ε₁ rises through zero with an ε₂ under 2, or under 5 if that zero is sharp. The strongest peak of energy loss can lie far higher."], "caution": "The crystal's structure or ground state is in some doubt; see the notes after the results.", "structure": {"cell": {"a": 4.382, "c": 31.86}, "sites": [["Ba", "6c", 0, 0, 0.2282], ["Ca", "3a", 0, 0, 0]], "relaxed_in": "r²SCAN", "starting_structure": "a calculated one from the Open Quantum Materials Database"}, "values": {"unscreened_plasma_energy_of_free_electrons_eV": 1.33, "least_unscreened_plasma_energy_over_polarisations_eV": 1.11, "polarisation_of_plasmon_and_onset": "across c", "lowest_plasmon_eV": 7.03, "interband_onset_eV": null, "reflectance_percent": {"450 nm": 62, "550 nm": 56, "633 nm": 59, "650 nm": 60}, "permittivity_at_633_nm": {"ε1": -6.4, "ε2": 9.6}, "dip_in_reflectance": {"wavelength_nm": 540, "reflectance_percent": 56}, "interband_ε2": {"0.5 eV": 35, "0.75 eV": 34, "1 eV": 24, "1.25 eV": 22, "1.5 eV": 18, "2 eV": 9.1, "3 eV": 2.9, "5 eV": 2.0}, "plasmonic_quality_−ε1/ε2_at_633_nm": 0.67, "colour_CIELAB": {"L*": 80, "a*": 3, "b*": -3, "C*": 4}, "sunlight_absorbed_by_an_opaque_piece_percent": 42, "daylight_through_a_10_nm_film_percent": 47, "width_of_hyperbolic_range_eV": 0.0, "absorption_of_a_small_sphere_in_water_um2_per_um3": {"400 to 700 nm": 53, "700 to 1350 nm": 7.5}, "mean_interband_ε2_from_800_to_2500_nm": 26}, "ground_state": {"method": "r²SCAN", "program": "dft", "energy_above_hull_meV_per_atom": 15, "magnetic_order": "antiferromagnetic"}, "notes_on_the_results": {"notes": ["The free electrons' plasma energy is 1.33 eV (1.4 across c and 1.1 along c). The plasmon is given for light polarised across c, where the crystal conducts best. That polarisation's ε₁ first rises through zero at 0.12 eV, but with an ε₂ of 95 that is too damped to count as a plasmon. The lowest zero that is sharp, or has little loss, is the plasmon at 7.03 eV. By axis, the lowest plasmons are: 7.03 eV (a zero at 0.12 eV is too damped) across c and 4.47 eV along c.", "Up to 8 eV, the mean ε₂ of the transitions between bands has a local peak of 2.4 at 5.4 eV. For light polarised across c, the ε₂ of the transitions between bands is already over 1 at 0.3 eV, the lowest energy that is looked at, so no onset is given. A clear window, in which it stays under 1 just above the plasmon, is looked for only where the plasmon lies under 5 eV.", "Between 0.5 and 5 eV, a small sphere of it in water absorbs with its most prominent peak at 3.16 eV, where its cross-section for each volume is 131 μm² per μm³ and ε is −2.9 + 2.2i for the polarisation that absorbs most. The sphere's plasmon needs ε₁ near −3.5 and a small ε₂.", "From 4.47 eV to 5.37 eV, ε₁ is negative for one polarisation and positive for another, and that is the widest of several such stretches. But to count as hyperbolic it has to be larger in size than ε₂ in both, and no such range is 0.05 eV wide. Within that stretch it comes nearest at 5.16 eV, where ε is −0.60 + 2.0i across c and 0.63 + 2.2i along c.", "The remaining notes are on the crystal's structure and ground state.", "DFT often gives a metal weak moments that the real one lacks, so this one's may not be real."]}, "run_times": {"this_property": ["r²SCAN single point with independent-particle optics (3 atoms, 1,350 k-points, 77 bands, k·p interpolation between the k-points, spin-polarised): 2.9 min on 4 vCPUs (AMD EPYC)."]}}